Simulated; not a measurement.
{"formula": "Mn4Co2GeSi", "space_group": "P-4m2", "property": "orbital make-up of the electronic states", "method": {"name": "r²SCAN, with Löwdin's projections of the states", "program": "our DFT code", "known_error": "In our tests on 61 crystals, our DFT code and VASP agreed within 0.05 eV on a centre and 1 point on a share nine times in ten, but another choice of orbitals often changes a share by 10 to 60% of itself, and typically moves a centre by 0.1 eV, or by 0.3 for an early metal's d and 0.7 for a metal's p."}, "notes": ["Our DFT code projects the states on free atoms' orbitals, made orthogonal by Löwdin's method, and our own script averages over energy, so counts and shares are approximate.", "A shell's centre is the mean energy of the middle 80% of its filled states, over all its element's atoms, and its marks are the means around their 10% and 90% points. Its count includes its share of the bonds, so a formally empty shell has one too.", "Energies are from the Fermi level, and states are counted down to −12 eV, or −17 for Ge 4s, Ge 4p and Si 3p. A shell may have gaps between its marks, so its centre is a mean and needn't be a level. Weight in a distant band can pull a mark far out, and the centre too.", "Densities of states are of both spins, and are converged to about 5%, except beside narrow peaks and in dips. Those at the Fermi level are averaged over about 0.1 eV, so beside a steep edge they take in its tail.", "The rest of the states lies in shells that aren't named, such as most elements' outer s, or in no orbital, as between the atoms. Most metals' empty p shells aren't projected on, so their neighbours' counts and shares take in part of that weight.", "The remaining notes are on the crystal's structure and ground state.", "r²SCAN puts the magnetic metals Cr, Fe and Co too low in energy beside many of their compounds, so one that has been made can seem unstable, most of all where that element is among its competing phases.", "r²SCAN can give a metal moments that are too large, or that the real one lacks, and can choose the wrong order.", "r²SCAN's large moments on Mn made several metals' volumes over 5% too large in our tests."], "caution": "The crystal's structure or ground state is in some doubt; see the notes after the results.", "structure": {"cell": {"a": 3.757, "c": 6.814}, "sites": [["Mn", "1a", 0, 0, 0], ["Mn", "1c", 0.5, 0.5, 0.5], ["Mn", "2g", 0, 0.5, 0.2553], ["Co", "2g", 0, 0.5, 0.7429], ["Ge", "1b", 0.5, 0.5, 0], ["Si", "1d", 0, 0, 0.5]], "relaxed_in": "r²SCAN", "starting_structure": "a calculated one from the Open Quantum Materials Database"}, "values": {"filled_shells": {"Mn 3d": {"electrons_per_atom": 5.8, "centre_eV": -3.12, "lower_mark_eV": -5.1, "upper_mark_eV": -1.1}, "Co 3d": {"electrons_per_atom": 8.0, "centre_eV": -2.12, "lower_mark_eV": -4.2, "upper_mark_eV": -0.9}, "Ge 4s": {"electrons_per_atom": 1.5, "centre_eV": -10.13, "lower_mark_eV": -11.6, "upper_mark_eV": -4.4}, "Ge 4p": {"electrons_per_atom": 3.4, "centre_eV": -4.59, "lower_mark_eV": -6.8, "upper_mark_eV": -1.5}, "Si 3p": {"electrons_per_atom": 3.3, "centre_eV": -4.64, "lower_mark_eV": -6.8, "upper_mark_eV": -1.5}}, "states_at_the_fermi_level_per_eV_per_atom": 0.24, "mean_states_per_eV_per_atom_in_ranges_from_the_fermi_level": {"−1.5 to 0 eV": 0.86, "−0.3 to 0 eV": 0.36, "0 to 0.3 eV": 0.22, "0 to 1.5 eV": 0.86}, "shares_at_the_fermi_level_percent": {"Mn 3d": 49, "Co 3d": 34, "Ge 4p": 4, "Si 3p": 4, "Ge 4s": 1, "the rest": 8}, "states_at_the_fermi_level_per_eV_per_atom_of_its_element": {"Mn 3d": 0.23, "Co 3d": 0.32, "Ge 4s": 0.012, "Ge 4p": 0.079, "Si 3p": 0.075}}, "ground_state": {"method": "r²SCAN", "program": "our DFT code", "energy_above_hull_meV_per_atom": 106, "magnetic_order": "ferrimagnetic"}, "notes_on_the_results": {"notes": ["Within 1.5 eV of the Fermi level the density of states, per eV and atom and averaged over about 0.1 eV, is highest (2.06) at −1.45 eV. It stays above half of that from −2.08 to −1.18 eV, which reaches beyond those 1.5 eV. Within 1.5 eV of the Fermi level it is lowest (0.21) at +0.10 eV.", "The remaining notes are on the crystal's structure and ground state.", "The crystal's relaxation moved far from the starting structure."]}, "run_times": {"this_property": ["Our DFT code, r²SCAN single point with density of states (8 atoms, 500 k-points, 3,240-point k-mesh for the density of states, spin-polarised): 63 s on 16 vCPUs (AMD EPYC)."]}}